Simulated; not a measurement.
{"formula": "Cu2MgSiSe3S", "space_group": "Cm", "property": "phonon spectrum", "method": {"name": "harmonic phonons by finite displacements in r²SCAN", "program": "The DFT code for the forces and phonopy 4.13 for the dynamical matrices, with our own scripts for the force constants, their interpolation and the sums", "known_error": "In our tests of r²SCAN on insulators without moments, the highest optical frequency at Γ, without any longitudinal shift, was typically 1.3% from the measured one (91 crystals) and the entropy at 298 K 1.2% (62), with nine in ten within about 6 and 4%, but one soft polar mode was 30% too low. Those tests had phonopy's usual interpolation, and not this one, which hasn't been tested against measurement. It's least sure for the softest sound waves, which it can make too stiff or too soft, and so for the displacements, above all in layers, chains or molecules."}, "notes": ["The force constants are from frozen waves at 6 distinct wavevectors, on a superlattice that is at least 11 Å across.", "The LO–TO splitting is from Born charges and ε∞ found by perturbation theory with r²SCAN.", "The optical frequencies at Γ are without the shift of the longitudinal modes.", "The sums over the modes are given whether or not the crystal survives to each temperature, and leave out anharmonicity and thermal expansion.", "An instability between the calculated wavevectors could be missed, as could a weak one to a uniform strain.", "The Debye temperature is that of a Debye spectrum with the same mean frequency, and can lie far from the usual one, which rests on the sound waves.", "Wavevectors q are in the reciprocal axes of the conventional cell. After ≡ comes the shortest equivalent one.", "The remaining notes are on the crystal's structure and ground state.", "r²SCAN puts Cu's and Ag's filled d levels too high, so such a compound's gap is typically 0.6 to 1.1 eV too narrow, and can close."], "values": {"has_imaginary_modes": false, "highest_frequency_cm-1": 487, "optical_frequencies_at_gamma_cm-1": [65, 71, 73, 103, 105, 126, 146, 170, 179, 182, 190, 197, 217, 264, 271, 271, 288, 324, 394, 404, 462], "highest_longitudinal_frequency_at_gamma_cm-1": 487, "frequencies_at_zone_boundary_cm-1": {"q = (1, 0, 0) ≡ (0, 1, 0)": [47, 59, 63, 63, 64, 84, 91, 99, 147, 153, 154, 174, 182, 192, 199, 222, 264, 274, 275, 286, 326, 404, 416, 475], "q = (1, 0, 1/2)": [48, 58, 65, 66, 75, 75, 88, 92, 150, 155, 156, 170, 182, 193, 201, 214, 264, 272, 274, 290, 326, 409, 417, 472], "q = (1/2, 1/2, 0)": [54, 61, 66, 70, 85, 93, 99, 131, 138, 145, 157, 168, 183, 189, 193, 206, 253, 268, 284, 289, 330, 403, 418, 463], "q = (1/2, 1/2, 1/2)": [54, 59, 63, 69, 88, 94, 96, 131, 140, 148, 156, 170, 182, 185, 196, 205, 253, 267, 286, 290, 328, 402, 408, 475], "q = (0, 0, 1/2)": [55, 57, 61, 70, 75, 90, 95, 105, 117, 137, 170, 171, 187, 188, 195, 225, 258, 270, 273, 287, 326, 406, 421, 482]}, "dispersion_cm-1": {"(ζ, 0, 0)": {"ζ = 0": [0, 0, 0, 65, 71, 73, 103, 105, 126, 148, 170, 180, 182, 193, 197, 217, 264, 271, 274, 288, 332, 394, 429, 462], "ζ = 1/4*": [29, 30, 59, 65, 71, 82, 100, 104, 129, 148, 167, 177, 182, 193, 196, 213, 261, 272, 274, 288, 333, 398, 426, 462], "ζ = 1/2*": [48, 50, 64, 66, 78, 91, 94, 110, 145, 150, 161, 171, 184, 194, 194, 206, 259, 272, 273, 288, 332, 405, 420, 465], "ζ = 3/4*": [50, 59, 60, 65, 74, 91, 91, 100, 148, 152, 156, 174, 184, 192, 198, 214, 261, 273, 274, 287, 328, 405, 416, 471], "ζ = 1": [47, 59, 63, 63, 64, 84, 91, 99, 147, 153, 154, 174, 182, 192, 199, 222, 264, 274, 275, 286, 326, 404, 416, 475]}, "(0, ζ, 0)": {"ζ = 0": [0, 0, 0, 66, 71, 74, 103, 105, 126, 146, 171, 179, 182, 190, 199, 217, 264, 271, 287, 294, 324, 404, 411, 462], "ζ = 1/4*": [22, 31, 50, 69, 72, 74, 100, 104, 128, 147, 169, 178, 181, 191, 196, 216, 263, 269, 288, 295, 324, 404, 410, 463], "ζ = 1/2*": [39, 57, 68, 71, 75, 85, 90, 104, 133, 150, 161, 175, 181, 191, 195, 215, 263, 267, 287, 292, 324, 406, 409, 466], "ζ = 3/4*": [48, 63, 66, 67, 71, 83, 93, 97, 142, 151, 157, 173, 182, 192, 198, 219, 263, 269, 283, 286, 326, 405, 413, 472], "ζ = 1": [47, 59, 63, 63, 64, 84, 91, 99, 147, 153, 154, 174, 182, 192, 199, 222, 264, 274, 275, 286, 326, 404, 416, 475]}, "(0, 0, ζ)": {"ζ = 0": [0, 0, 0, 65, 71, 73, 103, 105, 126, 151, 170, 179, 182, 190, 197, 217, 264, 271, 273, 288, 326, 394, 415, 479], "ζ = 1/8*": [21, 21, 34, 65, 72, 72, 102, 104, 124, 150, 170, 179, 183, 190, 197, 218, 263, 271, 273, 288, 326, 395, 416, 480], "ζ = 1/4*": [39, 40, 65, 65, 69, 74, 98, 101, 120, 147, 170, 176, 184, 189, 196, 221, 261, 272, 272, 288, 326, 400, 418, 481], "ζ = 3/8*": [51, 53, 62, 68, 74, 92, 93, 100, 116, 142, 170, 173, 186, 188, 195, 224, 259, 271, 273, 287, 326, 404, 420, 482], "ζ = 1/2": [55, 57, 61, 70, 75, 90, 95, 105, 117, 137, 170, 171, 187, 188, 195, 225, 258, 270, 273, 287, 326, 406, 421, 482]}}, "density_of_states": {"bin_width_cm-1": 25, "percent_of_modes": [0, 3, 15, 12, 4, 7, 9, 13, 4, 0, 9, 8, 0, 4, 0, 0, 8, 0, 3, 1]}, "mean_frequency_cm-1": 197, "mean_frequency_by_element_cm-1": {"Cu": 116, "Mg": 236, "Si": 359, "Se": 158, "S": 272}, "debye_temperature_of_the_mean_frequency_K": 377, "widest_gap_cm-1": 59, "branch_groups": [{"branches": 16, "range_cm-1": [0, 225], "kinetic_energy_percent": {"Se": 49, "Cu": 36}}, {"branches": 4, "range_cm-1": [253, 295], "kinetic_energy_percent": {"Mg": 38, "S": 33, "Se": 20}}, {"branches": 1, "range_cm-1": [324, 335], "kinetic_energy_percent": {"Mg": 47, "S": 44}}, {"branches": 2, "range_cm-1": [394, 429], "kinetic_energy_percent": {"Si": 82, "Se": 14}}, {"branches": 1, "range_cm-1": [462, 487], "kinetic_energy_percent": {"Si": 61, "S": 37}}], "zero_point_energy_meV_per_atom": 36.6, "vibrational_free_energy_meV_per_atom": {"50 K": 36, "100 K": 32, "200 K": 13, "298 K": -16, "600 K": -146, "1000 K": -377}, "vibrational_entropy_J_per_K_mol_atoms": {"50 K": 4.1, "100 K": 11.5, "200 K": 23.7, "298 K": 32.4, "600 K": 49.0, "1000 K": 61.5}, "isochoric_heat_capacity_J_per_K_mol_atoms": {"50 K": 7.3, "100 K": 14.3, "200 K": 20.6, "298 K": 22.7, "600 K": 24.3, "1000 K": 24.7}, "isochoric_specific_heat_at_298_K_J_per_g_K": 0.405, "mean_on_site_force_constant_N_per_m": {"Cu": 63, "Mg": 90, "Si": 239, "Se": 147, "S": 163}, "rms_displacement_along_one_axis_at_298_K_Å": {"Cu": 0.131, "Mg": 0.121, "Si": 0.089, "Se": 0.099, "S": 0.098}, "rms_displacement_along_one_axis_at_0_K_Å": {"Cu": 0.054, "Mg": 0.062, "Si": 0.048, "Se": 0.043, "S": 0.051}, "rms_displacement_by_axis_at_298_K_Å": {"Cu": {"a": 0.132, "b": 0.128, "c": 0.13}, "Mg": {"a": 0.112, "b": 0.115, "c": 0.128}, "Si": {"a": 0.09, "b": 0.09, "c": 0.088}, "Se": {"a": 0.101, "b": 0.098, "c": 0.102}, "S": {"a": 0.095, "b": 0.102, "c": 0.089}}}, "structure": {"cell": {"a": 7.922, "b": 7.937, "c": 6.629, "beta": 126.18}, "sites": [["Cu", "4b", 0, 0.2359, 0], ["Mg", "2a", 0.4812, 0, 0.4739], ["Si", "2a", 0.9988, 0, 0.4828], ["Se", "2a", 0.6395, 0, 0.2252], ["Se", "4b", 0.1235, 0.2298, 0.7423], ["S", "2a", 0.0955, 0, 0.2384]], "relaxed_in": "r²SCAN", "starting_structure": "a calculated one from the Open Quantum Materials Database"}, "ground_state": {"method": "r²SCAN", "program": "dft", "energy_above_hull_meV_per_atom": 20, "magnetic_order": "none"}, "notes_on_the_results": {"notes": ["For the interpolation, each force constant, apart from the dipoles' part, which is summed by Ewald's method, is shared among its pair's periodic images, with weights that fall as the seventh power of their distance, and the shares are then adjusted to meet Born and Huang's conditions of rotational invariance and zero stress. That leaves the modes at the superlattice's own wavevectors as they were calculated.", "The zone's boundary is listed only where a wave doubles the cell. The softest mode there has 60% of its kinetic energy on Cu and 35% on Se. Cu moves furthest.", "The dispersion's lines are in the reciprocal axes of the conventional cell, and run from Γ up to the wave that doubles the primitive cell. A point with * is interpolated, which is least sure for the lowest branches, and can make a real mode imaginary, or an imaginary one real. At ζ = 0 the longitudinal modes have their shift for that direction."]}, "run_times": {"this_property": ["r²SCAN single point, 29 runs (8 atoms, 128 k-points): 19 to 28 s each on 4 vCPUs (AMD EPYC), summing to 11 min.", "r²SCAN single point, 92 runs (16 atoms, 64 k-points): 11 to 22 s each on 16 vCPUs (AMD EPYC), summing to 24 min.", "r²SCAN DFPT permittivity and Born charges with their ground state (8 atoms, 128 k-points, further k-points of its own for the field's response): 37 s on 16 vCPUs (AMD EPYC).", "phonopy, phonon spectrum and thermal properties from given force constants (8 atoms): 2 s on 4 vCPUs (Intel Xeon).", "phonopy, phonon spectrum and thermal properties from given force constants (8 atoms): 9 s on 1 vCPU (Intel Xeon).", "phonopy, phonon density of states from given force constants (8 atoms): 3 s on 1 vCPU (Intel Xeon).", "phonopy, phonon dispersion from given force constants (8 atoms): 1 s on 1 vCPU (Intel Xeon).", "Together these used 7.2 vCPU-hours."]}}